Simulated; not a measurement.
{"film": "amorphous In–Ga oxide (In:Ga = 1:2)", "defect": "one H in an oxygen vacancy", "method": "Plane-wave PAW DFT in VASP 6.6.1, with the potentials In_d, Ga_d_GW, Zn, O and H, at 450 eV, in a periodic amorphous cell of about 72 metal atoms, made self-consistent at the one k-point (¼, ¼, ¼). Each run begins with a rough one in PBEsol, which in a charged cell gives a BRMIX warning, as it starts from neutral atoms. Every run is a single point at a structure that r²SCAN relaxed in our DFT code, in a cell that a learned potential had quenched. A defect's structure is a minimum from a search about one site. It needn't be the lowest there, nor its charge the stable one. The cell has one defect for about 100 O, and a uniform background cancels any charge. Its O are matched to the perfect film's by the least movement, which also names any vacant site, and a distance from the defect is from the nearest of that site and its H. r²SCAN and LAK are meta-GGAs, and HSE06 is a screened hybrid. A quadrupole coupling, as NMR sees it, is C_Q = eQV_zz/h, where V_zz is the largest principal value in size of the electric field gradient at the nucleus, with the atoms at rest and no spin. η is that tensor's asymmetry, from 0 to 1, and near 1 the sign of C_Q means little. Q is 2.85783 for ²H, −25.58 for ¹⁷O, 772 for ¹¹⁵In, 107 for ⁷¹Ga and 122 for ⁶⁷Zn, in mb (Pyykkö, Mol. Phys. 116, 1328, 2018), the last good to 8%. The cores are frozen, so their polarisation is left out. The atoms described are any H, any hydroxyl's O, the nearest metal to any H on metal and, where electrons are trapped, the nearby metal or pair of metals whose spheres gain most s electrons in r²SCAN. Beside an H, those must also match the metals that hold the electrons in our DFT code. If that leaves no O or no metal, the most changed one is added, which is that within 4 Å whose 1s level the defect moves most, up or down. In, Ga and Zn count as bonded to O within 2.65, 2.35 and 2.5 Å, and to H within 2.45, 2.2 and 2.25, and H to O within 1.3.", "film's_making": "The film is modelled by 8 cubic, periodic and stoichiometric cells of 180 atoms, with no surface and no hydrogen of their own. A learned potential cooled each from a melt, at 10 K/ps from 1,900 to 700 K, at no pressure. r²SCAN relaxed the cells to zero pressure, though a cube keeps a shear stress of about 1 GPa, and aged them: it put a vacancy (neutral, and +2) or a proton at each O, or a hydride beside each metal atom, relaxed, undid that and relaxed again, and kept any form that was over 0.04 eV lower with no O–O or metal–metal bond. A wider search can still find lower ones. A sputtered or ALD film isn't made so, and its structure may differ.", "known_errors": "Against PySCF's r²SCAN with all electrons in 11 small molecules, the gradients at In, Ga and Zn were on average 10 to 12% too small with the usual potentials, and 2 to 4% with semicore ones, which free the next s and p shells. With either they were about 4% too small at O, and 3% too large at H. In four cells of amorphous InGaZnO₄, semicore potentials raised In's by 10%, Ga's by 9% and Zn's by 4%. No value here is corrected for that. In five defects' cells with the usual potentials, a cutoff of 600 eV or four k-points moved an element's in r²SCAN by under 1% on average. No larger cell was tried, and no second code has repeated a film.", "lab_check": "Against seven measured couplings of Zn, Ga and O in crystalline oxides and hydroxides, r²SCAN's median miss was 20%, which misses our bar of 15%, LAK's 20% and HSE06's 18%. r²SCAN's were 20 to 26% too small at three Ga, 43% at the one Zn, and up to 17% too large at three O. With semicore potentials, which we tried afterwards, its median miss was 18%. We found none at In or H, or in a film.", "series": "Quadrupole couplings: single H atoms in oxygen vacancies in amorphous In–Ga oxide (In:Ga = 1:2)", "cell": {"name": "cell 8, site 95", "atoms_with_no_defect": "In24 Ga48 O108", "side_Å": 13.18, "film's_density_g/cm³": 5.82}, "charge": "+1", "hydrogen_is": "H on metal", "metals_about_the_vacant_site_in_the_perfect_film": "In2Ga", "atoms_within_4_Å_of_the_defect_or_described_below,_by_their_numbers_in_this_cell,_xyz_in_Å": "the vacant site: 0.29 -0.23 0.19; H 179: 0.00 0.00 0.00; Ga 41: -0.10 0.66 -1.39; In 17: 2.43 -1.90 0.42; O 124: -0.32 -1.25 -2.41; O 134: -0.25 2.70 -0.80; O 87: 2.54 -1.09 -1.46; O 132: 2.89 -0.12 1.56; O 82: -1.55 -2.54 0.42; Ga 37: 2.22 1.65 1.45; O 125: -0.89 -0.52 2.98; O 152: -3.04 0.23 0.06; O 86: 2.42 1.90 -0.32; O 102: 1.22 -2.60 1.91; O 95: 1.23 1.15 -2.60; In 16: -2.47 -1.00 1.62; Ga 62: -1.38 -2.45 -1.40; O 176: -1.58 1.24 -2.46; O 144: -2.04 1.61 1.94; O 103: 0.78 2.53 2.15; Ga 39: 1.44 -2.05 -2.57; Ga 46: 0.40 -1.74 3.38; In 23: -0.99 3.24 1.20; O 106: 1.05 -3.46 -1.43; Ga 65: 1.49 3.04 -1.57; In 0: 3.39 0.87 -1.92; Ga 32: -1.99 2.94 -1.70", "nuclei": [{"nucleus": "²H of atom 179", "is": "an H on metal", "neighbours_(and_how_many_O_each_metal_has)": "Ga at 1.55 Å (4 O); nearest O at 2.74 and 2.83 Å", "C_Q_MHz": {"r²SCAN": 0.077, "LAK": 0.08, "HSE06": 0.077}, "η": {"r²SCAN": 0.02, "LAK": 0.02, "HSE06": 0.02}}, {"nucleus": "¹⁷O of atom 144", "is": "the most changed O within 4 Å", "neighbours_(and_how_many_O_each_metal_has)": "Ga at 1.87 Å (5 O), Ga at 1.88 Å (5 O), In at 2.07 Å (6 O)", "from_the_defect_Å": 3.24, "in_the_perfect_film": "Ga at 1.93 Å (5 O), Ga at 1.96 Å (5 O), In at 2.10 Å (6 O), In at 2.21 Å (5 O)", "moved_from_there_Å": 0.21, "in_the_perfect_film_in_r²SCAN": {"C_Q_MHz": 1.29, "η": 0.85}, "C_Q_MHz": {"r²SCAN": 4.34, "LAK": 4.05, "HSE06": 4.52}, "η": {"r²SCAN": 0.38, "LAK": 0.4, "HSE06": 0.38}}, {"nucleus": "⁷¹Ga of atom 41", "is": "the nearest metal to an H on metal", "neighbours": "O at 1.87, 1.92, 2.13 and 2.18 Å; H at 1.55 Å; nearest metal Ga at 2.87 Å", "from_the_defect_Å": 1.55, "in_the_perfect_film": "O at 1.82, 1.85, 1.91, 2.12 and 2.16 Å; nearest metal Ga at 2.88 Å", "moved_from_there_Å": 0.18, "in_the_perfect_film_in_r²SCAN": {"C_Q_MHz": -27.0, "η": 0.73}, "C_Q_MHz": {"r²SCAN": -39.6, "LAK": -39.7, "HSE06": -40.7}, "η": {"r²SCAN": 0.47, "LAK": 0.48, "HSE06": 0.47}}], "other_atoms_within_4_Å": {"columns": "the atom (and its neighbours), its distance from the defect in Å, C_Q in MHz in the perfect film in r²SCAN, the same here in r²SCAN, LAK and HSE06, and η here in r²SCAN", "rows": ["In 17 (4 O, was 5 O) 2.73 173 286 283 300 0.96", "O 124 (InGa3) 2.74 3.48 2.50 2.31 2.65 0.69", "O 134 (InGa3) 2.83 -2.05 -2.08 -1.96 -2.19 0.32", "O 87 (In2Ga) 2.93 5.19 5.96 5.50 6.20 0.27", "O 132 (InGa2) 2.95 5.19 5.69 5.33 5.94 0.15", "O 82 (InGa2) 2.95 5.59 4.97 4.74 5.10 0.69", "Ga 37 (4 O) 2.98 21.9 23.8 23.7 24.7 0.45", "O 125 (InGa2) 3.04 5.56 5.77 5.37 5.98 0.25", "O 152 (InGa2) 3.05 4.71 4.03 3.73 4.22 0.37", "O 86 (InGa2) 3.06 4.75 4.66 4.33 4.86 0.78", "O 102 (In2Ga) 3.07 5.43 5.88 5.40 6.17 0.28", "O 95 (In2Ga2) 3.10 2.98 3.02 2.84 3.15 0.31", "In 16 (5 O) 3.12 -187 199 195 208 0.73", "Ga 62 (4 O) 3.14 -12.1 -13.3 -13.4 -13.9 0.94", "O 176 (InGa2) 3.18 4.23 3.94 3.68 4.16 0.84", "O 103 (InGa2) 3.41 5.66 5.65 5.18 5.90 0.71", "Ga 39 (4 O) 3.50 -14.8 15.5 15.6 16.1 0.52", "Ga 46 (4 O) 3.53 -17.9 19.3 19.4 20.1 0.66", "In 23 (6 O) 3.59 167 -185 -185 -193 0.85", "O 106 (Ga2, was InGa2) 3.69 4.44 4.19 3.92 4.33 0.80", "Ga 65 (6 O) 3.73 16.2 15.3 15.5 15.6 0.19", "In 0 (6 O) 3.91 -180 -183 -180 -194 0.24", "Ga 32 (5 O) 3.94 19.1 16.8 17.1 17.5 0.36"]}, "run_times": ["r²SCAN ground state, with core levels and field gradients, in VASP, 2 runs (180 atoms): 832 to 852 s each on 16 vCPUs (AMD EPYC).", "LAK ground state, with core levels and field gradients, in VASP (180 atoms): 665 s on 16 vCPUs (Intel Xeon).", "HSE06 ground state, with core levels and field gradients, in VASP (180 atoms): 5,103 s on 16 vCPUs (Intel Xeon)."]}